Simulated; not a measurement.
{"formula": "Ba2InGa7", "space_group": "P-4m2", "property": "Bader charges", "method": {"name": "r²SCAN, with Bader's analysis of the density", "program": "our DFT code", "known_error": "In our tests on over 100 crystals, our DFT code's and VASP's mean charges of an element differed by 0.01 e in the median, and by about 0.3 e at most, in perchlorates, where our DFT code's match a calculation with all the electrons."}, "notes": ["Sites are numbered by element in the order of the structure's list, and are given only where an element's atoms differ by 0.05 e or more.", "A Bader charge is not an oxidation state: in a salt it's usually smaller, and in an alloy it also counts how the atoms share the space.", "Our own script averages the atoms' charges, and gives any maximum of the density on a bond between two like atoms of a non-metal or metalloid to those atoms.", "Electrons between the atoms, as in an electride, count as an atom's unless the density has a maximum there."], "structure": {"cell": {"a": 4.62, "c": 10.901}, "sites": [["Ba", "2g", 0, 0.5, 0.2581], ["In", "1a", 0, 0, 0], ["Ga", "1b", 0.5, 0.5, 0], ["Ga", "1c", 0.5, 0.5, 0.5], ["Ga", "1d", 0, 0, 0.5], ["Ga", "2g", 0, 0.5, 0.624], ["Ga", "2g", 0, 0.5, 0.8613]], "relaxed_in": "r²SCAN", "starting_structure": "a calculated one from the Alexandria database"}, "values": {"mean_charges_e": {"Ba": 1.22, "In": -0.1, "Ga": -0.34}, "charges_of_unlike_sites_e": {"Ga1": -0.25, "Ga2": -0.25, "Ga3": -0.25, "Ga4": -0.37, "Ga5": -0.43}, "mean_basin_volumes_Å3": {"Ba": 26.5, "In": 24.9, "Ga": 22.1}}, "ground_state": {"method": "r²SCAN", "program": "our DFT code", "energy_above_hull_meV_per_atom": 10, "magnetic_order": "none"}, "run_times": {"this_property": ["Our DFT code, r²SCAN single point with Bader charges (10 atoms, 384 k-points): 43 s on 4 vCPUs (AMD EPYC)."]}}